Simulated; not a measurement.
{"formula": "V2CoIrGe2", "space_group": "Pm", "property": "band gap", "method": {"name": "HSE06, without phonons or spin–orbit coupling, but for the values that name the coupling", "program": "dft", "known_error": "In our tests on eight compounds of Cr, Fe, Co or Ni without moments, HSE06's gap was always wider than the measured one, by 0.5 to 2.3 eV, about as much as it lay above plain r²SCAN's."}, "notes": ["In our tests on eight semiconductors of Ru or Ir, HSE06's gaps were 0.3 eV wider than measured on average, and r²SCAN's were the nearer in six.", "The change that spin–orbit coupling makes to the gap is from HSE06 made self-consistent with it.", "Coordinates of k are in the reciprocal axes of the conventional cell.", "The remaining notes are on the crystal's structure and ground state.", "r²SCAN puts the magnetic metals Cr, Fe and Co too low in energy beside many of their compounds, so one that has been made can seem unstable, most of all where that element is among its competing phases."], "structure": {"cell": {"a": 6.925, "b": 3.976, "c": 13.237, "beta": 99.64}, "sites": [["V", "1a", 0, 0, 0], ["V", "1a", 0.2393, 0, 0.7494], ["V", "1a", 0.4861, 0, 0.4845], ["V", "1a", 0.7524, 0, 0.2479], ["V", "1b", 0.2333, 0.5, 0.2461], ["V", "1b", 0.4777, 0.5, 0.9928], ["V", "1b", 0.738, 0.5, 0.7444], ["V", "1b", 0.9878, 0.5, 0.4848], ["Co", "1a", 0.0551, 0, 0.1848], ["Co", "1a", 0.2984, 0, 0.9333], ["Co", "1a", 0.8037, 0, 0.4266], ["Co", "1b", 0.2995, 0.5, 0.4252], ["Ir", "1a", 0.5485, 0, 0.6779], ["Ir", "1b", 0.0507, 0.5, 0.6796], ["Ir", "1b", 0.5531, 0.5, 0.1827], ["Ir", "1b", 0.8024, 0.5, 0.9346], ["Ge", "1a", 0.1166, 0, 0.3681], ["Ge", "1a", 0.3531, 0, 0.1172], ["Ge", "1a", 0.6008, 0, 0.8711], ["Ge", "1a", 0.8597, 0, 0.6062], ["Ge", "1b", 0.1239, 0.5, 0.8731], ["Ge", "1b", 0.358, 0.5, 0.6055], ["Ge", "1b", 0.6174, 0.5, 0.3736], ["Ge", "1b", 0.8795, 0.5, 0.1258]], "relaxed_in": "r²SCAN", "starting_structure": "a calculated one from the Open Quantum Materials Database"}, "values": {"band_gap_eV": 1.36, "gap_type": "direct", "valence_top_at": "zone-boundary point k = (0.5, 0.5, −0.5)", "conduction_bottom_at": "zone-boundary point k = (0.5, 0.5, −0.5)", "least_direct_gap_eV": 1.36, "band_gap_with_spin_orbit_eV": 1.31, "least_direct_gap_with_spin_orbit_eV": 1.31}, "ground_state": {"method": "r²SCAN", "program": "dft", "energy_above_hull_meV_per_atom": 26, "band_gap_eV": 0.63, "band_gap_with_spin_orbit_eV": 0.58, "magnetic_order": "none"}, "notes_on_the_results": {"notes": ["The conduction bands are as low at Γ, to within 0.01 eV."]}, "run_times": {"this_property": ["HSE06 single point with band energies, 2 runs (24 atoms): 47 s (18 k-points, bands at 1 k-point) and 1.9 min (40 k-points, bands at 6 k-points) on 16 vCPUs (AMD EPYC).", "HSE06+SOC single point with band energies (24 atoms, 18 k-points, bands at 1 k-point): 3.9 min on 32 vCPUs (AMD EPYC).", "Together these used 2.8 vCPU-hours."]}}